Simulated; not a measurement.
{"formula": "V3Si", "space_group": "Pm-3n", "property": "relaxed structure and ground state", "method": {"name": "optB88-vdW", "program": "VASP 6.6.1", "in_general": "The crystal is relaxed with density functional theory in VASP, a plane-wave PAW code, using optB88-vdW, a nonlocal van der Waals functional, with spin. DFT starts from a learned potential's guess (PET-MAD or PET-OMat) where that lies near the starting structure, and from the starting structure too where the guess goes far. A few collinear magnetic orders are tried wherever a moment survives, and the relaxation keeps the starting symmetry unless such an order lowers it. All this is at 0 K, for perfectly ordered crystals, without zero-point energy, spin–orbit coupling or a Hubbard U. VASP gives the energies, forces and stresses, and our own optimiser moves the atoms and the cell, with the stress corrected for the finite cutoff."}, "structure": {"cell": {"a": 4.694}, "sites": [["V", "6c", 0.25, 0, 0.5], ["Si", "2a", 0, 0, 0]], "relaxed_in": "optB88-vdW", "starting_structure": "a measured one from the Crystallography Open Database", "before_relaxation": {"space_group": "Pm-3n", "cell": {"a": 4.732}, "sites": [["V", "6c", 0.25, 0, 0.5], ["Si", "2a", 0, 0, 0]]}}, "values": {"volume_Å3_per_atom": 12.93, "density_g_per_cm3": 5.81, "formation_energy_eV_per_atom": -0.406, "band_gap_eV": 0.0, "magnetic_order": "none"}, "measured": ["Measured at an unlisted temperature: a = 4.732 Å (Kitchingman et al., Journal of Applied Crystallography 12, 473, 1979; COD 2300555). The relaxed volume is 2.4% smaller."], "notes_on_the_results": {"notes": ["Relaxed V₃Si: space group Pm-3n, 8 atoms in the primitive cell, 12.93 Å³ per atom, 5.81 g/cm³", "Neighbours: V has 10 V (2 at 2.35 and 8 at 2.87 Å) and 4 Si at 2.62 Å. Si has 12 V at 2.62 Å [icosahedron].", "Formation energy: −0.406 eV per atom, from bcc V (space group Im-3m) and Si (space group Fd-3m).", "Magnetism: no moments. No lower state came from starting with parallel or opposed spins. The first, coarse run had moments, which died in the relaxation.", "Band gap (optB88-vdW): none, so it is a metal. The density of states at the Fermi level, averaged over about 0.1 eV, is 1.99 per eV per atom."]}, "run_times": {"this_calculation": ["VASP, optB88-vdW single point, 8 runs (8 atoms): from 24 s (256 k-points, light settings) to 2.2 min (256 k-points, spin-polarised, light settings) on 16 vCPUs, summing to 9.4 min.", "VASP, optB88-vdW single point, 3 runs (16 atoms, 128 k-points, spin-polarised, light settings): 2.1 to 3.2 min each on 32 vCPUs, summing to 8.1 min.", "The learned potential PET-OMat, finite-difference Hessian to precondition DFT's relaxation, 2 runs (8 atoms): 10 to 18 s each on 4 vCPUs (Intel Xeon).", "VASP, optB88-vdW relaxation, 2 runs (8 atoms, 256 k-points, spin-polarised, 2 steps): 2.4 to 3.4 min each on 16 vCPUs.", "VASP, optB88-vdW single point with band energies (8 atoms, 500 k-points, bands at 72 k-points): 1.8 min on 16 vCPUs (Intel Xeon).", "Together these used 8.9 vCPU-hours."]}}